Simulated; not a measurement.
{"formula": "CuGaTeSe", "space_group": "Cc", "property": "point defect", "of": {"defect": "Te vacancy"}, "method": {"name": "DD-RSH-CAM supercell at one k-point, with the atoms held where r²SCAN+rVV10 left them after a search in PBEsol, and corrected for its size", "program": "VASP 6.6.1, with our DFT code for the band gap and the permittivities, and pydefect 0.10.1 for the correction", "known_error": "Seven anion vacancies' levels were 0.2 eV from measured ones on average."}, "notes": ["Charges from +2 to −4 were calculated, in a supercell of 48 atoms whose images lie 10.8 Å apart. There, at one mean-value k-point, away from Γ, VASP relaxed 19 defect structures with PBEsol, and then, with r²SCAN+rVV10, the best at each charge that the defect held. A relaxation stops, often at its first step in the second functional, once it is predicted to gain under 4 meV more in the first or 8 meV in the second, and that gain is counted. One that runs out of steps may have up to 50 meV left. The size correction (after Kumagai and Oba) uses a static permittivity of 12.4 to 13.5 by axis.", "Only the nearest neighbours are listed, so longer bonds may be left out.", "The remaining notes are on the crystal's structure and ground state.", "r²SCAN+rVV10 puts Cu's and Ag's filled d levels too high, so such a compound's gap is typically 0.6 to 1.1 eV too narrow, and can close."], "caution": "Some of these results are doubtful; see the notes after them.", "values": {"host_band_gap_eV": 1.76, "stable_charges": [2, 0, -2], "further_charges_may_be_stable": true, "transition_levels": [{"charges": "+2/0", "above_valence_band_eV": 0.19, "below_conduction_band_eV": 1.57}, {"charges": "0/-2", "above_valence_band_eV": 1.21, "below_conduction_band_eV": 0.55}]}, "structure": {"cell": {"a": 8.189, "b": 8.187, "c": 7.026, "beta": 125.01}, "sites": [["Cu", "4a", 0, 0.138, 0], ["Ga", "4a", 0.0242, 0.3854, 0.4995], ["Te", "4a", 0.1337, 0.1195, 0.7503], ["Se", "4a", 0.1417, 0.3725, 0.2492]], "relaxed_in": "r²SCAN+rVV10", "starting_structure": "a calculated one from the Open Quantum Materials Database"}, "ground_state": {"method": "r²SCAN+rVV10", "program": "our DFT code", "energy_above_hull_meV_per_atom": 14, "magnetic_order": "none"}, "notes_on_the_results": {"notes": ["VASP then ran DD-RSH-CAM on seven of the defect's structures and on the perfect cell, with the atoms held. Those are the states that were stable in r²SCAN or might become so, and the hybrid hasn't tested any other charge. The valence-band top is the perfect cell's highest level, moved by r²SCAN's step from its k-point to the true top, and the gap of 1.8 eV is DD-RSH-CAM's by our DFT code. These values leave out spin–orbit coupling, which narrows the ground state's gap by 0.08 eV. DD-RSH-CAM's share of exact exchange falls from 100% at short range to 9% at long range, which is the inverse of the crystal's electronic permittivity, and is half way between at 0.4 Å. In our tests DD-RSH-CAM gives Cu₂O its measured gap, but makes those of CuCl, CuBr and CuI 0.5 to 0.8 eV too wide.", "As the Fermi level rises through the gap, the defect's charge goes from +2 to 0, then −2. (+2/0) lies 0.19 eV above the valence-band top and 1.57 eV below the conduction-band bottom. It takes more than one electron at once (negative U), and there the charge +1 lies 0.82 eV higher. (0/−2) lies 1.21 eV above the valence-band top and 0.55 eV below the conduction-band bottom. It takes more than one electron at once, but there the charge −1 lies 0.03 eV higher, so near that a negative U isn't shown.", "Counting from the valence-band top, the study from r²SCAN+rVV10's energies, in HSE06's gap of 1.4 eV, has (+2/0) at 0.03 eV; (0/−2) at 0.88 eV. That puts (+2/0) 1.33 eV and (0/−2) 0.48 eV below HSE06's conduction-band bottom.", "At a charge of +2, its 2 nearest Cu (at first 2.55 Å away) move about 0.45 Å outwards, and its 2 nearest Ga (at first 2.62 Å away) move by 0.6 to 0.8 Å outwards. At a charge of 0, its 2 nearest Cu (at first 2.55 Å away) move about 0.45 Å outwards, and its 2 nearest Ga (at first 2.62 Å away) move about 0.5 Å inwards. At a charge of −2, one Cu atom nearby moves 1.7 Å towards the site, and then has 2 Ga at 2.35 to 2.48 Å, 1 Cu at 2.55 Å and 1 Te at 2.84 Å.", "That near the valence-band top, and at so high a charge, (+2/0) may not lie in the gap at all, given the error of the correction for the cell's size."]}, "run_times": {"this_property": ["Our DFT code, r²SCAN DFPT permittivity and Born charges with their ground state (8 atoms, 200 k-points, further k-points of its own for the field's response): 4.3 min on 16 vCPUs (AMD EPYC).", "Our DFT code, RPA@r²SCAN dielectric matrix at one q-point with its ground state (8 atoms, 4 k-points, 805 empty bands, 150 eV screening cutoff): 19 s on 16 vCPUs (AMD EPYC).", "Our DFT code, DD-RSH-CAM single point (8 atoms, 75 k-points): 70 s on 16 vCPUs (AMD EPYC).", "Our DFT code, DD-RSH-CAM's screened stand-in single point with band energies (8 atoms, 75 k-points, bands at 2 k-points): 97 s on 16 vCPUs (AMD EPYC).", "Our DFT code, r²SCAN single point, 2 runs (8 atoms): 7 s (60 k-points) and 16 s (200 k-points) on 4 vCPUs (AMD EPYC).", "Our DFT code, r²SCAN single point with band energies (8 atoms, 128 k-points, bands at 172 k-points): 19 s on 16 vCPUs (AMD EPYC).", "Our DFT code, r²SCAN single point with band energies (8 atoms, 128 k-points, bands at 5 k-points): 12 s on 4 vCPUs (AMD EPYC).", "Our DFT code, HSE06 single point with band energies (8 atoms, 75 k-points, bands at 2 k-points): 2.0 min on 16 vCPUs (AMD EPYC).", "Our DFT code, r²SCAN single point with band energies (8 atoms, 100 k-points, bands at 4 k-points): 14 s on 4 vCPUs (AMD EPYC).", "Our DFT code, r²SCAN DFPT Γ-point phonons, permittivity and Born charges with their ground state (8 atoms, 200 k-points, further k-points of its own for the field's response): 4.8 min on 16 vCPUs (AMD EPYC).", "pydefect, finite-size charge corrections, 31 runs: 2 to 3 s each on 4 vCPUs, summing to 82 s.", "Its runs, timed or not, include those on the perfect crystal, and the semilocal search for the defect's structures."]}}